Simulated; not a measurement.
{"formula": "BaCoP2O7", "space_group": "P-1", "property": "shifts of the vibrations at Γ with pressure", "method": {"name": "harmonic modes at Γ, from force constants by displacements in r²SCAN+U, in cells with 2% less and more volume, with the shape and atoms relaxed, in the same magnetic order", "program": "The DFT code, with our own scripts for the modes and their slopes", "known_error": "We haven't tested a magnet's slopes against measurement, but in 14 insulators without moments, half of 62 measured slopes, all under 10 cm⁻¹ per GPa, were met within 0.4."}, "notes": ["A Grüneisen parameter is −d ln ν/d ln V, and a slope is that times the frequency over the bulk modulus, both at zero pressure and 0 K.", "In our tests, two codes' Grüneisen parameters differed by up to 0.15 for lines above 170 cm⁻¹, and mostly by up to 0.4 for those from 90 to 150, and none under 90 was compared. For a line near 90 cm⁻¹ that pressure softens fast, they were −5.9 and −4.4.", "Polar modes are taken at their transverse frequencies.", "The cell's angles change too, so the axes' changes needn't add up to the volume's.", "The remaining notes are on the crystal's structure and ground state.", "In our tests on oxides, the gap in r²SCAN with a U missed measured ones by 0.5 eV on average, and was about as often too wide as too narrow.", "r²SCAN+U can choose the wrong magnetic order, or give one to a crystal that really has none."], "structure": {"cell": {"a": 5.337, "b": 7.33, "c": 7.596, "alpha": 102.75, "beta": 91.89, "gamma": 94.03}, "sites": [["Ba", "2i", 0.2037, 0.2761, 0.4316], ["Co", "2i", 0.1975, 0.1157, 0.8958], ["P", "2i", 0.2912, 0.6884, 0.9008], ["P", "2i", 0.2995, 0.7682, 0.2869], ["O", "2i", 0.0722, 0.8867, 0.2999], ["O", "2i", 0.1048, 0.8438, 0.9105], ["O", "2i", 0.2123, 0.52, 0.7554], ["O", "2i", 0.2726, 0.6262, 0.0912], ["O", "2i", 0.2957, 0.6511, 0.4272], ["O", "2i", 0.4394, 0.2278, 0.1059], ["O", "2i", 0.4533, 0.1113, 0.7032]], "relaxed_in": "r²SCAN+U (U = 2.3 eV on Co)", "starting_structure": "a measured one from the Crystallography Open Database"}, "values": {"highest_mode_slope_cm-1_per_GPa": 2.8, "highest_mode_gruneisen_parameter": 0.12, "least_gruneisen_parameter_of_modes_from_50_cm-1": -0.6, "modes": [{"frequency_cm-1": 61, "symmetry": "Ag", "allowed_in": "Raman", "gruneisen_parameter": -0.6, "slope_cm-1_per_GPa": -0.7, "kinetic_energy_and_motion": "Ba 54%, O 20%, Co 17%"}, {"frequency_cm-1": 70, "symmetry": "Au", "allowed_in": "infrared", "gruneisen_parameter": -0.4, "slope_cm-1_per_GPa": -0.6, "kinetic_energy_and_motion": "Ba 46%, O 29%, Co 16%"}, {"frequency_cm-1": 76, "symmetry": "Ag", "allowed_in": "Raman", "gruneisen_parameter": 1.9, "slope_cm-1_per_GPa": 2.6, "kinetic_energy_and_motion": "Ba 67%, O 16%"}, {"frequency_cm-1": 98, "symmetry": "Au", "allowed_in": "infrared", "gruneisen_parameter": 2.0, "slope_cm-1_per_GPa": 3.7, "kinetic_energy_and_motion": "Ba 53%, O 24%"}, {"frequency_cm-1": 101, "symmetry": "Ag", "allowed_in": "Raman", "gruneisen_parameter": 1.7, "slope_cm-1_per_GPa": 3.1, "kinetic_energy_and_motion": "Ba 61%, O 27%"}, {"frequency_cm-1": 108, "symmetry": "Ag", "allowed_in": "Raman", "gruneisen_parameter": 1.7, "slope_cm-1_per_GPa": 3.5, "kinetic_energy_and_motion": "Ba 47%, Co 24%, O 21%"}, {"frequency_cm-1": 118, "symmetry": "Ag", "allowed_in": "Raman", "gruneisen_parameter": 2.6, "slope_cm-1_per_GPa": 5.6, "kinetic_energy_and_motion": "Ba 44%, O 33%"}, {"frequency_cm-1": 129, "symmetry": "Au", "allowed_in": "infrared", "gruneisen_parameter": 2.5, "slope_cm-1_per_GPa": 5.9, "kinetic_energy_and_motion": "O 65%, Ba 18%"}, {"frequency_cm-1": 134, "symmetry": "Ag", "allowed_in": "Raman", "gruneisen_parameter": 1.5, "slope_cm-1_per_GPa": 3.7, "kinetic_energy_and_motion": "O 62%, Co 23%"}, {"frequency_cm-1": 136, "symmetry": "Au", "allowed_in": "infrared", "gruneisen_parameter": 2.7, "slope_cm-1_per_GPa": 6.8, "kinetic_energy_and_motion": "O 52%, Ba 18%, Co 16%; turns P₂O₇ groups"}, {"frequency_cm-1": 140, "symmetry": "Ag", "allowed_in": "Raman", "gruneisen_parameter": 2.5, "slope_cm-1_per_GPa": 6.6, "kinetic_energy_and_motion": "O 47%, Co 32%"}, {"frequency_cm-1": 147, "symmetry": "Au", "allowed_in": "infrared", "gruneisen_parameter": 1.2, "slope_cm-1_per_GPa": 3.2, "kinetic_energy_and_motion": "O 58%, Co 20%"}, {"frequency_cm-1": 149, "symmetry": "Au", "allowed_in": "infrared", "gruneisen_parameter": 1.7, "slope_cm-1_per_GPa": 4.6, "kinetic_energy_and_motion": "O 42%, Ba 41%"}, {"frequency_cm-1": 154, "symmetry": "Ag", "allowed_in": "Raman", "gruneisen_parameter": 1.8, "slope_cm-1_per_GPa": 5.2, "kinetic_energy_and_motion": "O 71%, P 24%"}, {"frequency_cm-1": 163, "symmetry": "Ag", "allowed_in": "Raman", "gruneisen_parameter": 1.7, "slope_cm-1_per_GPa": 5.2, "kinetic_energy_and_motion": "O 75%, P 23%"}, {"frequency_cm-1": 172, "symmetry": "Au", "allowed_in": "infrared", "gruneisen_parameter": 1.23, "slope_cm-1_per_GPa": 3.9, "kinetic_energy_and_motion": "O 74%, Co 21%"}, {"frequency_cm-1": 178, "symmetry": "Ag", "allowed_in": "Raman", "gruneisen_parameter": 1.22, "slope_cm-1_per_GPa": 4.0, "kinetic_energy_and_motion": "O 51%, Co 29%, P 17%"}, {"frequency_cm-1": 202, "symmetry": "Ag", "allowed_in": "Raman", "gruneisen_parameter": 0.63, "slope_cm-1_per_GPa": 2.4, "kinetic_energy_and_motion": "O 72%, Co 25%"}, {"frequency_cm-1": 204, "symmetry": "Au", "allowed_in": "infrared", "gruneisen_parameter": 0.75, "slope_cm-1_per_GPa": 2.8, "kinetic_energy_and_motion": "O 75%, Co 17%; bends P₂O₇ groups"}, {"frequency_cm-1": 205, "symmetry": "Ag", "allowed_in": "Raman", "gruneisen_parameter": 1.07, "slope_cm-1_per_GPa": 4.0, "kinetic_energy_and_motion": "O 69%, Co 23%"}, {"frequency_cm-1": 215, "symmetry": "Au", "allowed_in": "infrared", "gruneisen_parameter": 0.44, "slope_cm-1_per_GPa": 1.7, "kinetic_energy_and_motion": "O 57%, Co 32%"}, {"frequency_cm-1": 232, "symmetry": "Ag", "allowed_in": "Raman", "gruneisen_parameter": 0.56, "slope_cm-1_per_GPa": 2.4, "kinetic_energy_and_motion": "O 63%, Co 23%"}, {"frequency_cm-1": 243, "symmetry": "Au", "allowed_in": "infrared", "gruneisen_parameter": 0.78, "slope_cm-1_per_GPa": 3.5, "kinetic_energy_and_motion": "O 56%, Co 27%, P 16%"}, {"frequency_cm-1": 280, "symmetry": "Au", "allowed_in": "infrared", "gruneisen_parameter": 0.71, "slope_cm-1_per_GPa": 3.7, "kinetic_energy_and_motion": "O 85%; bends P₂O₇ groups"}, {"frequency_cm-1": 281, "symmetry": "Ag", "allowed_in": "Raman", "gruneisen_parameter": 0.44, "slope_cm-1_per_GPa": 2.3, "kinetic_energy_and_motion": "O 62%, Co 28%; bends P₂O₇ groups"}, {"frequency_cm-1": 296, "symmetry": "Au", "allowed_in": "infrared", "gruneisen_parameter": 1.0, "slope_cm-1_per_GPa": 5.5, "kinetic_energy_and_motion": "O 54%, Co 39%"}, {"frequency_cm-1": 303, "symmetry": "Ag", "allowed_in": "Raman", "gruneisen_parameter": 0.84, "slope_cm-1_per_GPa": 4.7, "kinetic_energy_and_motion": "O 62%, Co 32%"}, {"frequency_cm-1": 333, "symmetry": "Ag", "allowed_in": "Raman", "gruneisen_parameter": 0.48, "slope_cm-1_per_GPa": 2.9, "kinetic_energy_and_motion": "O 89%; bends P₂O₇ groups"}, {"frequency_cm-1": 343, "symmetry": "Au", "allowed_in": "infrared", "gruneisen_parameter": 0.48, "slope_cm-1_per_GPa": 3.0, "kinetic_energy_and_motion": "O 90%; bends P₂O₇ groups"}, {"frequency_cm-1": 349, "symmetry": "Ag", "allowed_in": "Raman", "gruneisen_parameter": 0.68, "slope_cm-1_per_GPa": 4.4, "kinetic_energy_and_motion": "O 88%; bends P₂O₇ groups"}, {"frequency_cm-1": 353, "symmetry": "Au", "allowed_in": "infrared", "gruneisen_parameter": 0.58, "slope_cm-1_per_GPa": 3.8, "kinetic_energy_and_motion": "O 82%, P 15%; bends P₂O₇ groups"}, {"frequency_cm-1": 372, "symmetry": "Au", "allowed_in": "infrared", "gruneisen_parameter": 0.39, "slope_cm-1_per_GPa": 2.7, "kinetic_energy_and_motion": "O 80%; bends P₂O₇ groups"}, {"frequency_cm-1": 378, "symmetry": "Ag", "allowed_in": "Raman", "gruneisen_parameter": 0.5, "slope_cm-1_per_GPa": 3.5, "kinetic_energy_and_motion": "O 81%, P 18%; bends P₂O₇ groups"}, {"frequency_cm-1": 460, "symmetry": "Au", "allowed_in": "infrared", "gruneisen_parameter": 0.16, "slope_cm-1_per_GPa": 1.4, "kinetic_energy_and_motion": "O 92%; bends P₂O₇ groups"}, {"frequency_cm-1": 461, "symmetry": "Ag", "allowed_in": "Raman", "gruneisen_parameter": 0.2, "slope_cm-1_per_GPa": 1.7, "kinetic_energy_and_motion": "O 92%; bends P₂O₇ groups"}, {"frequency_cm-1": 485, "symmetry": "Au", "allowed_in": "infrared", "gruneisen_parameter": 0.28, "slope_cm-1_per_GPa": 2.5, "kinetic_energy_and_motion": "O 83%, P 16%; bends P₂O₇ groups"}, {"frequency_cm-1": 486, "symmetry": "Ag", "allowed_in": "Raman", "gruneisen_parameter": 0.26, "slope_cm-1_per_GPa": 2.4, "kinetic_energy_and_motion": "O 85%; bends P₂O₇ groups"}, {"frequency_cm-1": 496, "symmetry": "Ag", "allowed_in": "Raman", "gruneisen_parameter": 0.26, "slope_cm-1_per_GPa": 2.4, "kinetic_energy_and_motion": "O 78%, P 22%; bends P₂O₇ groups"}, {"frequency_cm-1": 499, "symmetry": "Au", "allowed_in": "infrared", "gruneisen_parameter": 0.28, "slope_cm-1_per_GPa": 2.6, "kinetic_energy_and_motion": "O 78%, P 21%; bends P₂O₇ groups"}, {"frequency_cm-1": 530, "symmetry": "Ag", "allowed_in": "Raman", "gruneisen_parameter": 0.1, "slope_cm-1_per_GPa": 0.9, "kinetic_energy_and_motion": "O 73%, P 26%; bends P₂O₇ groups"}, {"frequency_cm-1": 538, "symmetry": "Au", "allowed_in": "infrared", "gruneisen_parameter": 0.1, "slope_cm-1_per_GPa": 1.0, "kinetic_energy_and_motion": "O 72%, P 26%; bends P₂O₇ groups"}, {"frequency_cm-1": 555, "symmetry": "Au", "allowed_in": "infrared", "gruneisen_parameter": 0.13, "slope_cm-1_per_GPa": 1.3, "kinetic_energy_and_motion": "O 66%, P 31%; bends P₂O₇ groups"}, {"frequency_cm-1": 565, "symmetry": "Ag", "allowed_in": "Raman", "gruneisen_parameter": 0.21, "slope_cm-1_per_GPa": 2.2, "kinetic_energy_and_motion": "O 64%, P 33%; bends P₂O₇ groups"}, {"frequency_cm-1": 575, "symmetry": "Au", "allowed_in": "infrared", "gruneisen_parameter": 0.02, "slope_cm-1_per_GPa": 0.2, "kinetic_energy_and_motion": "O 71%, P 26%; bends P₂O₇ groups"}, {"frequency_cm-1": 585, "symmetry": "Ag", "allowed_in": "Raman", "gruneisen_parameter": 0.09, "slope_cm-1_per_GPa": 1.0, "kinetic_energy_and_motion": "O 73%, P 24%; bends P₂O₇ groups"}, {"frequency_cm-1": 616, "symmetry": "Au", "allowed_in": "infrared", "gruneisen_parameter": 0.15, "slope_cm-1_per_GPa": 1.7, "kinetic_energy_and_motion": "O 85%; bends P₂O₇ groups"}, {"frequency_cm-1": 617, "symmetry": "Ag", "allowed_in": "Raman", "gruneisen_parameter": 0.16, "slope_cm-1_per_GPa": 1.8, "kinetic_energy_and_motion": "O 85%; bends P₂O₇ groups"}, {"frequency_cm-1": 753, "symmetry": "Au", "allowed_in": "infrared", "gruneisen_parameter": 0.25, "slope_cm-1_per_GPa": 3.5, "kinetic_energy_and_motion": "O 53%, P 47%; stretches P–O symmetrically"}, {"frequency_cm-1": 769, "symmetry": "Ag", "allowed_in": "Raman", "gruneisen_parameter": 0.17, "slope_cm-1_per_GPa": 2.4, "kinetic_energy_and_motion": "O 58%, P 42%; stretches P–O symmetrically"}, {"frequency_cm-1": 907, "symmetry": "Au", "allowed_in": "infrared", "gruneisen_parameter": 0.3, "slope_cm-1_per_GPa": 5.0, "kinetic_energy_and_motion": "O 76%, P 24%; stretches P–O"}, {"frequency_cm-1": 909, "symmetry": "Ag", "allowed_in": "Raman", "gruneisen_parameter": 0.34, "slope_cm-1_per_GPa": 5.6, "kinetic_energy_and_motion": "O 78%, P 22%; stretches P–O antisymmetrically"}, {"frequency_cm-1": 959, "symmetry": "Au", "allowed_in": "infrared", "gruneisen_parameter": 0.21, "slope_cm-1_per_GPa": 3.7, "kinetic_energy_and_motion": "O 79%, P 21%; stretches P–O antisymmetrically"}, {"frequency_cm-1": 974, "symmetry": "Ag", "allowed_in": "Raman", "gruneisen_parameter": 0.23, "slope_cm-1_per_GPa": 4.2, "kinetic_energy_and_motion": "O 91%; stretches P–O"}, {"frequency_cm-1": 997, "symmetry": "Au", "allowed_in": "infrared", "gruneisen_parameter": 0.23, "slope_cm-1_per_GPa": 4.3, "kinetic_energy_and_motion": "O 88%; stretches P–O"}, {"frequency_cm-1": 1012, "symmetry": "Ag", "allowed_in": "Raman", "gruneisen_parameter": 0.21, "slope_cm-1_per_GPa": 4.0, "kinetic_energy_and_motion": "O 66%, P 34%; stretches P–O antisymmetrically"}, {"frequency_cm-1": 1035, "symmetry": "Au", "allowed_in": "infrared", "gruneisen_parameter": 0.22, "slope_cm-1_per_GPa": 4.2, "kinetic_energy_and_motion": "O 67%, P 33%; stretches P–O"}, {"frequency_cm-1": 1042, "symmetry": "Ag", "allowed_in": "Raman", "gruneisen_parameter": 0.23, "slope_cm-1_per_GPa": 4.4, "kinetic_energy_and_motion": "O 74%, P 26%; stretches P–O"}, {"frequency_cm-1": 1057, "symmetry": "Au", "allowed_in": "infrared", "gruneisen_parameter": 0.17, "slope_cm-1_per_GPa": 3.3, "kinetic_energy_and_motion": "O 60%, P 40%; stretches P–O antisymmetrically"}, {"frequency_cm-1": 1063, "symmetry": "Ag", "allowed_in": "Raman", "gruneisen_parameter": 0.22, "slope_cm-1_per_GPa": 4.2, "kinetic_energy_and_motion": "O 58%, P 42%; stretches P–O antisymmetrically"}, {"frequency_cm-1": 1135, "symmetry": "Ag", "allowed_in": "Raman", "gruneisen_parameter": 0.2, "slope_cm-1_per_GPa": 4.2, "kinetic_energy_and_motion": "O 58%, P 42%; stretches P–O antisymmetrically"}, {"frequency_cm-1": 1138, "symmetry": "Au", "allowed_in": "infrared", "gruneisen_parameter": 0.18, "slope_cm-1_per_GPa": 3.7, "kinetic_energy_and_motion": "O 56%, P 44%; stretches P–O antisymmetrically"}, {"frequency_cm-1": 1205, "symmetry": "Au", "allowed_in": "infrared", "gruneisen_parameter": 0.22, "slope_cm-1_per_GPa": 4.9, "kinetic_energy_and_motion": "O 58%, P 42%; stretches P–O antisymmetrically"}, {"frequency_cm-1": 1217, "symmetry": "Ag", "allowed_in": "Raman", "gruneisen_parameter": 0.12, "slope_cm-1_per_GPa": 2.8, "kinetic_energy_and_motion": "O 57%, P 43%; stretches P–O antisymmetrically"}], "bulk_modulus_GPa": 54, "percent_change_of_axes_for_1_percent_of_volume": {"a": 0.11, "b": 0.69, "c": 0.24}}, "ground_state": {"method": "r²SCAN+U", "program": "dft", "energy_above_hull_meV_per_atom": 0, "magnetic_order": "antiferromagnetic"}, "notes_on_the_results": {"notes": ["A separate calculation of its harmonic spectrum, by frozen waves, found no imaginary mode at its own wavevectors."]}, "run_times": {"this_property": ["r²SCAN+U relaxation in a fixed cell, 11 runs (44 atoms, 80 k-points, spin-polarised): from 2.0 min (4 steps) to 6.0 min (7 steps) on 16 vCPUs (AMD EPYC), summing to 44 min.", "r²SCAN+U finite-difference Γ-point phonons with their ground state, 3 runs (44 atoms, 18 k-points, spin-polarised): 24 to 38 min each on 16 vCPUs, summing to 92 min.", "Together these used 36 vCPU-hours."]}}